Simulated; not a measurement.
{"property": "XPS core-level shifts at a defect", "host": "silicon", "formula": "Si", "space_group": "Fd-3m", "defect": "As on a site of Si next to an interstitial Cl", "symbol": "As_Si–Cl_i(0)", "charge": 0, "series": ["Core-level shifts of Cl in silicon", "Core-level shifts of As in silicon", "Core-level shifts of the host's atoms around a guest on a site of Si next to an interstitial Cl in silicon"], "method": "Every value is calculated by DFT, and not measured, in the plane-wave PAW program VASP 6.6.1. The cell has 216 sites, on a lattice from r²SCAN in our DFT code, with one mean-value k-point, a cutoff of 320 eV and the PAW files As_GW, Cl_GW and Si_GW. The start is the lowest state of this charge in an earlier search of many sites, shapes and spins, in r²SCAN and HSE06. Its relaxation is in the meta-GGA r²SCAN, as a closed shell. That state's bonds, charges and core levels are used to choose at most three atoms, within 5.5 Å of the defect. On that structure, r²SCAN, the screened hybrid HSE06 and the GGA PBEsol give each one's binding energy as the difference of two total energies (ΔSCF), without and with a whole core hole. Its electron leaves the cell, the valence electrons relax, and the atoms and the other core electrons are held. The hole has no spin, and there is no spin–orbit coupling. Such an energy holds a constant of the PAW file, so only its shift is given, from a reference in the same supercell. Our own code aligns each cell with the perfect one by its far atoms' core levels, and takes out the potential of a charged defect's images, as Kumagai and Oba's point charges (Phys. Rev. B 89, 195205) in the crystal's calculated static permittivity. The warm-ups start from neutral atoms' density, which in a charged cell draws a harmless warning from VASP's mixer (BRMIX).", "definitions": "A positive shift is to a higher binding energy. It's that between two peaks of one sample, with one Fermi level, in the limit of few defects. A defect that moves the Fermi level also moves all the peaks together, which isn't counted. A charged defect's own potential is counted, with no screening by free carriers or by a nearby defect of the other sign. The initial-state part is from the Kohn–Sham core level in the ground state, and the screening part is the rest, which is negative where the electrons screen the hole better than at the reference. The final state is the one that an SCF with a closed shell reached, and there are no satellites, widths or intensities. Few atoms lie beside a dilute defect, so a shift doesn't show that its peak could be seen. A small v is a vacancy.", "lab_check": "This method missed its lab check, whose mark was a mean miss of 25%. On 36 shifts of a host's atom with one or two known bonds changed, r²SCAN's mean miss was 0.63 eV, or 56% of the measured shifts' mean size (59% in HSE06 and 52% in PBEsol). Of the 34 that were measured at 0.3 eV or more, it gave 33 the right sign and 1 almost no shift, but it gave the smaller shift of Si–H in silicon the wrong sign. All are lines of O, C, Si, Ge or As, so no metal's line was checked, and none was measured at a lone defect in a bulk crystal. They are of the same bond at a surface, at an interface or in a film, where its strain, screening and charge differ. Our shift was too large in 13 of the 14 where our defect was charged (mostly O–H), and too small in 15 of the 22 where it was neutral. On 6 shifts between two forms of a guest, mostly in heavily doped or implanted samples, r²SCAN's mean miss was 2.55 eV (89%), with every sign right. Most of that miss is from two shifts in SiO₂ between forms of opposite charge, which it made about 2.5 times too large.", "known_error": "In our tests in r²SCAN, a cell about twice as large moved 35 shifts at 16 charged defects by a mean 0.02 eV (1.5% of their mean size) and at most 0.08, and 12 shifts at 6 neutral ones by a mean 0.04 eV (6%) and at most 0.15, at a deep defect in silicon. A cutoff of 600 eV with harder PAW files for the light elements moved 20 shifts by a mean 0.01 eV (0.7%). Like atoms' core levels in the perfect cells differ by up to 0.04 eV, and mostly by under 0.01, so a shift of under 0.1 eV means little. Searching 61 defects again, with three times the random moves, found a lower state at 7 of their 183 stable charges (4%).", "notes": ["With one k-point, atoms that should be alike beside a deep defect in silicon can differ in their places and shifts, and the most shifted of them is the one given. ", "This PAW file for As freezes the shallow 3d shell that holds the hole, which can put its shifts off, above all beside O or F. ", "In our tests on a few gas molecules, the frozen core of this PAW file for Si made Si 2p shifts about 10% larger than all-electron ΔSCF's in PySCF with bonds to F or Cl, and about 20% with bonds to O."], "lines": [{"line": "Cl 2p", "atom": "Cl1", "which": "the defect's own Cl", "neighbours_in_r²SCAN": "1 Si at 2.06 Å", "against": "the line of Cl_i(+1) in the same crystal", "shift_eV": {"r²SCAN": -1.58, "HSE06": -1.62, "PBEsol": -1.46}, "agreement_between_methods": "The three methods agree on the sign. They span 0.16 eV, or 10% of their mean size.", "parts_in_r²SCAN_eV": {"initial_state": -1.67, "screening": 0.09}, "alignment_and_images_included_in_r²SCAN_eV": -0.22, "reference_sites_in_r²SCAN": [{"neighbours": "2 Si at 2.14 Å"}]}, {"line": "As 3d", "atom": "As2", "which": "the defect's own As", "neighbours_in_r²SCAN": "6 Si at 2.37 to 2.94 Å and 1 Cl at 2.70 Å", "against": "the line of As_Si(+1) in the same crystal", "shift_eV": {"r²SCAN": -1.44, "HSE06": -1.48, "PBEsol": -1.27}, "agreement_between_methods": "The three methods agree on the sign. They span 0.21 eV, or 15% of their mean size.", "parts_in_r²SCAN_eV": {"initial_state": -1.23, "screening": -0.21}, "alignment_and_images_included_in_r²SCAN_eV": -0.17, "reference_sites_in_r²SCAN": [{"neighbours": "4 Si at 2.42 Å"}]}, {"line": "Si 2p", "atom": "Si3", "which": "the Si whose bonds the defect changes most, or one of several such, which is on or near a site of its own, 2.1 Å from the nearest part of the defect", "neighbours_in_r²SCAN": "1 Cl at 2.06 Å and 3 Si at 2.32 to 2.33 Å", "against": "the line of Si in the perfect crystal", "shift_eV": {"r²SCAN": 0.39, "HSE06": 0.41, "PBEsol": 0.33}, "agreement_between_methods": "The three methods agree on the sign. They span 0.08 eV, or 21% of their mean size.", "parts_in_r²SCAN_eV": {"initial_state": 0.35, "screening": 0.04}, "alignment_and_images_included_in_r²SCAN_eV": 0.05, "reference_sites_in_r²SCAN": [{"neighbours": "4 Si at 2.36 Å"}]}], "structure_in_r²SCAN": {"shape": "One Cl lies between the sites, with 1 Si at 2.06 Å. One As lies between the sites, with 6 Si at 2.37 to 2.94 Å and 1 Cl at 2.70 Å. A 4-fold site of Si is empty, 1.23 Å from the Cl and 1.53 Å from the As. Those two atoms are 2.70 Å apart.", "largest_force_eV_per_Å": 0.03, "triplet_above_the_closed_shell_at_this_structure_and_k_point_eV": 1.05, "nearest_and_most_shifted_atoms": {"columns": "atom, x, y and z (Å from the defect's middle), and initial-state shift (eV; As 3d, Cl 2p and Si 2p) from its own site in the perfect crystal, or for one of the defect's own atoms from its reference", "rows": ["Cl1 -0.869 0.423 0.877 -1.67", "As2 0.884 -0.638 -0.888 -1.23", "Si3 -1.822 1.986 1.819 +0.35", "Si4 1.475 1.584 -1.478 +0.15", "Si5 -1.345 -1.304 -1.518 +0.18", "Si6 1.515 -1.305 1.341 +0.18", "Si7 2.816 0.204 -2.820 -0.07", "Si8 0.015 -2.643 -2.855 -0.12", "Si9 2.852 -2.644 -0.019 -0.12", "Si10 -2.957 0.297 2.954 -0.04", "Si11 1.377 -1.168 -4.116 -0.02", "Si12 4.112 -1.168 -1.381 -0.01", "Si13 1.380 -3.908 -1.384 +0.00", "Si14 -0.046 3.066 2.852 -0.03", "Si15 -2.854 3.065 0.042 -0.03", "Si16 -0.024 -2.473 2.702 +0.11", "Si17 -4.273 1.634 4.269 -0.17", "Si18 4.142 1.584 -4.146 -0.23", "Si19 -1.384 -3.957 -4.162 -0.20", "Si20 4.159 -3.957 1.381 -0.19"]}, "references": {"As_Si(+1)": "One As lies on a 4-fold site of Si, with 4 Si at 2.42 Å.", "Cl_i(+1)": "One Cl lies between the sites, with 2 Si at 2.14 Å. Of the host's other atoms, these have drawn apart: Si–Si from 2.36 to 3.95 Å."}, "primitive_cell_Å": ["0.0000 2.7221 -2.7221", "-2.7221 -2.7221 0.0000", "0.0000 2.7221 2.7221"], "supercell_matrix": [[-3, -6, -3], [-3, 0, 3], [-3, 0, -3]], "nearest_image_Å": 16.3}, "run_times": ["r²SCAN relaxation in VASP, with core levels and a triplet's single point, 2 runs (217 atoms): 933 to 1,085 s each on 16 vCPUs (AMD EPYC, Intel Xeon).", "r²SCAN relaxation of the perfect cell in VASP, with core levels and Bader charges (216 atoms): 466 s on 16 vCPUs (AMD EPYC).", "r²SCAN relaxation in VASP, with core levels, a triplet's single point and Bader charges (216 atoms): 805 s on 16 vCPUs (AMD EPYC).", "r²SCAN single point in VASP, and its Bader charges in critic2 (216 atoms): 447 s on 16 vCPUs (Intel Xeon).", "r²SCAN single points without a core hole and with each, in VASP, from a semilocal warm-up, 4 runs (216 to 217 atoms): 488 to 1,104 s each on 16 vCPUs (AMD EPYC, Intel Xeon).", "HSE06 single point without a core hole, in VASP, from a semilocal warm-up, 4 runs (216 to 217 atoms): 1,063 to 1,479 s each on 16 vCPUs (AMD EPYC, Intel Xeon).", "HSE06 single point with a core hole, in VASP, from a semilocal warm-up, 6 runs (216 to 217 atoms): 833 to 1,439 s each on 16 vCPUs (AMD EPYC, Intel Xeon).", "PBEsol single points without a core hole and with each, in VASP, from a semilocal warm-up, 4 runs (216 to 217 atoms): 297 to 970 s each on 16 vCPUs (AMD EPYC).", "PBEsol single point without a core hole, in VASP, from a semilocal warm-up (216 atoms): 156 s on 16 vCPUs (AMD EPYC)."]}